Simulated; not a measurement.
{"formula": "CsI", "space_group": "Pm-3m", "property": "relaxed structure and ground state", "method": {"name": "r²SCAN+D3", "program": "dft", "in_general": "The crystal is relaxed with density functional theory in a plane-wave PAW code, using r²SCAN+D3, with spin. That is r²SCAN, a meta-GGA functional, with the D3(BJ) correction for dispersion forces. DFT starts from a learned potential's guess (PET-MAD or PET-OMat) where that lies near the starting structure, and from the starting structure too where the guess goes far. A few collinear magnetic orders are tried wherever a moment survives, and the relaxation keeps the starting symmetry unless such an order lowers it. All this is at 0 K, for perfectly ordered crystals, without zero-point energy, spin–orbit coupling or a Hubbard U. D3 adds an attraction between pairs of atoms, whose strength goes by their elements and their numbers of neighbours. It is used with Becke–Johnson damping and without its three-body term. D4 has one, but its pair terms differ too, since they depend on charges and have other fitted numbers. In the binding between layers, chains or molecules, that difference outweighed the triples in about half of 38 crystals that we compared. For some elements the pairs' strength can change abruptly with the number of neighbours, which put steps of up to 75 meV per atom in the energies of their measured crystals as we scaled the cells. Such steps turned up with Cr, Mn, Fe, Co, Ni, Ge, Mo, Tc, Ru, Pd, In, Sn, W, Re, Tl and Pb, though seldom with some of them.", "caveats": ["Spin–orbit coupling, which is left out, may narrow this gap. In our tests on 207 iodides, pooled over methods from PBE and r²SCAN to hybrids and G₀W₀, it took 0.2 eV off the gap in the median, and up to 0.5."]}, "values": {"volume_Å3_per_atom": 47.54, "density_g_per_cm3": 4.54, "formation_energy_eV_per_atom": -1.801, "band_gap_eV": 4.62, "least_direct_gap_eV": 4.71, "magnetic_order": "none"}, "structure": {"cell": {"a": 4.564}, "sites": [["Cs", "1a", 0, 0, 0], ["I", "1b", 0.5, 0.5, 0.5]], "relaxed_in": "r²SCAN+D3", "starting_structure": "a measured one from the Crystallography Open Database", "before_relaxation": {"space_group": "Pm-3m", "cell": {"a": 4.567}, "sites": [["Cs", "1a", 0, 0, 0], ["I", "1b", 0.5, 0.5, 0.5]]}}, "measured": ["Measured at an unlisted temperature: a = 4.567 Å (Wyckoff, Crystal Structures, volume 1, 1963; COD 9008790). The relaxed volume is 0.2% smaller."], "notes_on_the_results": {"notes": ["Relaxed CsI: space group Pm-3m, 2 atoms in the primitive cell, 47.54 Å³ per atom, 4.54 g/cm³", "Neighbours: Cs has 8 I at 3.95 Å [CsI₈ cube]. I has 8 Cs at 3.95 Å.", "Formation energy: −1.801 eV per atom, from bcc Cs (space group Im-3m) and solid I₂ (space group Cmce).", "Magnetism: no moments survive from a start with parallel spins.", "Band gap (r²SCAN+D3): 4.62 eV, indirect, from M to Γ. The least direct gap is 4.71 eV, at Γ. Spin–orbit coupling, which is left out, may narrow this gap. In our tests on 207 iodides, pooled over methods from PBE and r²SCAN to hybrids and G₀W₀, it took 0.2 eV off the gap in the median, and up to 0.5."]}, "run_times": {"this_calculation": ["r²SCAN+D3 single point (2 atoms, 5×5×5 k-mesh, spin-polarised): 3 s on 4 vCPUs (Intel Xeon).", "r²SCAN+D3 relaxation, 2 runs (2 atoms): 4 s (500 k-points, 2 steps) and 6 s (5×5×5 k-mesh, 5 steps) on 4 vCPUs (Intel Xeon).", "r²SCAN+D3 single point with band energies, 2 runs (2 atoms, 5×5×5 k-mesh): 2 s (bands at 51 k-points) and 4 s (bands at 20 k-points) on 4 vCPUs (Intel Xeon).", "s-dftd3, D3 dispersion energies at several volumes (2 atoms): 1 s on 4 vCPUs (Intel Xeon).", "Together these used 80 vCPU-seconds."]}}